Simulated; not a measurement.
{"formula": "C8H10BrNO", "space_group": "P-1", "property": "orbital make-up of the electronic states", "method": {"name": "r²SCAN+rVV10, with Löwdin's projections of the states", "program": "our DFT code", "known_error": "In our tests on 61 crystals, our DFT code and VASP agreed within 0.05 eV on a centre and 1 point on a share nine times in ten, but another choice of orbitals often changes a share by 10 to 60% of itself, and typically moves a centre by 0.1 eV, or by 0.3 for an early metal's d and 0.7 for a metal's p."}, "notes": ["Our DFT code projects the states on free atoms' orbitals, made orthogonal by Löwdin's method, and our own script averages over energy, so counts and shares are approximate.", "A shell's centre is the mean energy of the middle 80% of its filled states, over all its element's atoms, and its marks are the means around their 10% and 90% points. Its count includes its share of the bonds, so a formally empty shell has one too.", "What a shell has below the lowest energy that is counted, as in the 2s bands of N, O and F, is left out, so its count can be short.", "Energies are from the valence-band top, and states are counted down to −12 eV. A shell may have gaps between its marks, so its centre is a mean and needn't be a level. Weight in a distant band can pull a mark far out, and the centre too.", "The shares of the highest filled and the lowest empty state are means over any states that are degenerate with them. Those within 0.3 eV can differ, since a flatter band nearby can outweigh that state.", "The rest of the states lies in shells that aren't named, such as most elements' outer s, or in no orbital, as between the atoms.", "These states are calculated without spin–orbit coupling, which would split Br 4p.", "The remaining notes are on the crystal's structure and ground state.", "In a crystal of molecules, the gap in r²SCAN+rVV10 was typically 35 to 45% narrower than by G₀W₀ in our tests."], "values": {"filled_shells": {"C 2p": {"electrons_per_atom": 2.8, "centre_eV": -4.63, "lower_mark_eV": -9.1, "upper_mark_eV": -1.0}, "H 1s": {"electrons_per_atom": 0.6, "centre_eV": -5.72, "lower_mark_eV": -9.2, "upper_mark_eV": -3.1}, "O 2p": {"electrons_per_atom": 4.6, "centre_eV": -3.38, "lower_mark_eV": -7.0, "upper_mark_eV": -0.5}, "N 2p": {"electrons_per_atom": 3.9, "centre_eV": -7.84, "lower_mark_eV": -9.6, "upper_mark_eV": -4.7}, "Br 4p": {"electrons_per_atom": 5.7, "centre_eV": -0.32, "lower_mark_eV": -0.8, "upper_mark_eV": -0.1}}, "shares_within_0.3_eV_of_the_valence_band_top_percent": {"Br 4p": 83, "C 2p": 11, "O 2p": 3, "N 2p": 2, "the rest": 1}, "shares_within_0.3_eV_of_the_conduction_band_bottom_percent": {"C 2p": 75, "O 2p": 17, "H 1s": 4, "Br 4p": 1, "the rest": 4}, "shares_of_the_highest_filled_state_percent": {"Br 4p": 90, "C 2p": 7, "O 2p": 1, "the rest": 1}, "shares_of_the_lowest_empty_state_percent": {"C 2p": 75, "O 2p": 18, "H 1s": 4, "the rest": 3}}, "structure": {"cell": {"a": 5.027, "b": 9.127, "c": 9.268, "alpha": 77.19, "beta": 87, "gamma": 72.96}, "sites": [["C", "2i", 0.0803, 0.066, 0.2636], ["C", "2i", 0.0811, 0.8029, 0.3842], ["C", "2i", 0.1232, 0.1884, 0.7154], ["C", "2i", 0.1276, 0.9263, 0.8344], ["C", "2i", 0.1359, 0.6464, 0.9636], ["C", "2i", 0.1827, 0.9309, 0.3723], ["C", "2i", 0.2292, 0.0555, 0.8237], ["C", "2i", 0.2469, 0.7834, 0.9503], ["H", "2i", 0.0905, 0.3186, 0.0268], ["H", "2i", 0.0569, 0.4246, 0.7026], ["H", "2i", 0.1604, 0.1653, 0.2581], ["H", "2i", 0.1593, 0.6983, 0.47], ["H", "2i", 0.1823, 0.6023, 0.8618], ["H", "2i", 0.2333, 0.5548, 0.058], ["H", "2i", 0.3152, 0.3488, 0.5978], ["H", "2i", 0.3404, 0.9249, 0.4506], ["H", "2i", 0.3678, 0.31, 0.7845], ["H", "2i", 0.3892, 0.0507, 0.8996], ["O", "2i", 0.4346, 0.7793, 0.0324], ["N", "2i", 0.2262, 0.3248, 0.7019], ["Br", "2i", 0.3584, 0.3933, 0.3466]], "relaxed_in": "r²SCAN+rVV10", "starting_structure": "a measured one from the Crystallography Open Database"}, "ground_state": {"method": "r²SCAN+rVV10", "program": "our DFT code", "energy_above_hull_meV_per_atom": 156, "magnetic_order": "none"}, "notes_on_the_results": {"notes": ["The remaining notes are on the crystal's structure and ground state.", "Its volume ends 6% smaller than in the measured structure from which it began. The calculation leaves out thermal and zero-point expansion."]}, "run_times": {"this_property": ["Our DFT code, r²SCAN+rVV10 single point with density of states (42 atoms, 45 k-points, 504-point k-mesh for the density of states): 45 s on 16 vCPUs (AMD EPYC)."]}}